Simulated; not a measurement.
{"formula": "NiFeCrO4", "space_group": "P2_1", "property": "band gap", "method": {"name": "HSE06, without phonons or spin–orbit coupling", "program": "dft", "known_error": "In our tests on 44 magnetic insulators of 3d metals, HSE06 missed the measured gap, mostly an edge of absorption, by 0.7 eV on average, and was usually too wide."}, "notes": ["The least direct gap is taken within one spin.", "Excitations within a partly filled d shell can absorb light far below this gap.", "Coordinates of k are in the reciprocal axes of the conventional cell.", "The remaining notes are on the crystal's structure and ground state.", "r²SCAN+U can choose the wrong magnetic order, or give one to a crystal that really has none.", "With a U, an order of the d orbitals can distort a crystal far more than it really does."], "caution": "The crystal's structure or ground state is in some doubt; see the notes after the results.", "structure": {"cell": {"a": 5.888, "b": 8.442, "c": 5.922, "beta": 91.72}, "sites": [["Ni", "2a", 0.2425, 0, 0.2378], ["Ni", "2a", 0.2427, 0.7507, 0.7428], ["Fe", "2a", 0.0003, 0.6258, 0.25], ["Fe", "2a", 0.2589, 0.3699, 0.4874], ["Cr", "2a", 0.2578, 0.3809, 0.9875], ["Cr", "2a", 0.5, 0.1257, 0.7516], ["O", "2a", 0.0249, 0.3636, 0.7328], ["O", "2a", 0.0249, 0.3874, 0.2263], ["O", "2a", 0.2485, 0.1303, 0.5158], ["O", "2a", 0.2481, 0.6171, 0.0153], ["O", "2a", 0.2605, 0.1456, 0.9773], ["O", "2a", 0.2616, 0.6105, 0.4756], ["O", "2a", 0.4874, 0.3627, 0.7461], ["O", "2a", 0.4872, 0.3884, 0.2396]], "relaxed_in": "r²SCAN+U (U = 2.4 eV on Ni, 2.5 eV on Fe and 1 eV on Cr)", "starting_structure": "a calculated one from the Open Quantum Materials Database"}, "values": {"band_gap_eV": 2.88, "gap_type": "between opposite spins", "valence_top_at": "Γ", "conduction_bottom_at": "Γ", "least_direct_gap_eV": 3.15, "least_direct_gap_at": "zone-boundary point k = (0.5, 0, 0)", "sizes_of_the_largest_moments_within_atomic_spheres_μB": {"Fe": 4.03, "Cr": 2.45, "Ni": 1.66, "O": 0.17}}, "ground_state": {"method": "r²SCAN+U", "program": "dft", "energy_above_hull_meV_per_atom": 96, "band_gap_eV": 1.88, "magnetic_order": "ferrimagnetic", "kind_of_order_is_decided_in_this_method": false}, "notes_on_the_results": {"notes": ["The valence top is in the majority spin, and the conduction bottom in the other.", "The remaining notes are on the crystal's structure and ground state.", "The crystal's relaxation began in space group P4_122 with 28 atoms in the primitive cell, and didn't keep that symmetry.", "The crystal lies 96 meV per atom above another structure of this formula, one from our own calculations in space group Imma.", "The magnetic order is undecided, since the lowest states are too close to rank with confidence."]}, "run_times": {"this_property": ["HSE06 single point with band energies (28 atoms, 24 k-points, bands at 6 k-points, spin-polarised): 2.6 min on 16 vCPUs (Intel Xeon)."]}}